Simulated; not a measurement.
{"formula": "LaTaN3", "space_group": "Cm", "property": "electric field gradients and quadrupole couplings", "method": {"name": "r²SCAN", "program": "dft", "known_error": "In our tests on 74 crystals, 83 quadrupole couplings of various elements lay typically 10% from the measured ones, and within 25% four times in five, though small ones can be far off."}, "notes": ["The gradients are for atoms at rest. Vzz is the tensor's principal value of largest size. A coupling is the size of eQVzz/h, for the isotope's tabulated quadrupole moment Q (Stone, IAEA, INDC(NDS)-0833, 2021). A site's number counts its element's sites in the structure's order.", "Spin–orbit coupling is left out, which can move the gradients at and beside Ta. In our tests it moved some heavy elements' by next to nothing, and Bi's in Bi₂Se₃ by over half.", "The remaining notes are on the crystal's structure and ground state.", "The gap in r²SCAN is typically 20 to 30% too narrow, by our tests."], "caution": "Some of these results are doubtful; see the notes after them.", "structure": {"cell": {"a": 12.033, "b": 4.097, "c": 6.015, "beta": 113.26}, "sites": [["La", "2a", 0, 0, 0], ["La", "2a", 0.216, 0, 0.6355], ["Ta", "2a", 0.4575, 0, 0.4362], ["Ta", "2a", 0.749, 0, 0.1481], ["N", "2a", 0.2565, 0, 0.2246], ["N", "2a", 0.4321, 0, 0.7579], ["N", "2a", 0.5611, 0, 0.8002], ["N", "2a", 0.5904, 0, 0.3187], ["N", "2a", 0.7835, 0, 0.8726], ["N", "2a", 0.9282, 0, 0.3757]], "relaxed_in": "r²SCAN", "starting_structure": "a calculated one from the Alexandria database"}, "values": {"sites": {"La1": {"Vzz_1e21_V_per_m2": 15.4, "asymmetry": 0.23, "isotope": "139La", "quadrupole_coupling_size_MHz": 76.9, "highest_NQR_line_MHz": 16.4}, "La2": {"Vzz_1e21_V_per_m2": 15.8, "asymmetry": 0.79, "isotope": "139La", "quadrupole_coupling_size_MHz": 78.8, "highest_NQR_line_MHz": 15.7}, "Ta1": {"Vzz_1e21_V_per_m2": -29.4, "asymmetry": 0.77, "isotope": "181Ta", "quadrupole_coupling_size_MHz": 2253, "highest_NQR_line_MHz": 452}, "Ta2": {"Vzz_1e21_V_per_m2": 23.0, "asymmetry": 0.97, "isotope": "181Ta", "quadrupole_coupling_size_MHz": 1761, "highest_NQR_line_MHz": 339}, "N1": {"Vzz_1e21_V_per_m2": 1.99, "asymmetry": 0.26, "Vzz_axis": "towards a neighbouring Ta", "isotope": "14N", "quadrupole_coupling_size_MHz": 0.984, "highest_NQR_line_MHz": 0.802}, "N2": {"Vzz_1e21_V_per_m2": 8.29, "asymmetry": 0.11, "Vzz_axis": "towards a neighbouring N", "isotope": "14N", "quadrupole_coupling_size_MHz": 4.1, "highest_NQR_line_MHz": 3.18}, "N3": {"Vzz_1e21_V_per_m2": 7.54, "asymmetry": 0.07, "Vzz_axis": "towards a neighbouring N", "isotope": "14N", "quadrupole_coupling_size_MHz": 3.73, "highest_NQR_line_MHz": 2.86}, "N4": {"Vzz_1e21_V_per_m2": -0.99, "asymmetry": 0.76, "Vzz_axis": "at 26° to its shortest bond (to Ta)", "isotope": "14N", "quadrupole_coupling_size_MHz": 0.49, "highest_NQR_line_MHz": 0.461}, "N5": {"Vzz_1e21_V_per_m2": -1.45, "asymmetry": 0.75, "Vzz_axis": "at 28° to its shortest bond (to Ta)", "isotope": "14N", "quadrupole_coupling_size_MHz": 0.717, "highest_NQR_line_MHz": 0.671}, "N6": {"Vzz_1e21_V_per_m2": -1.02, "asymmetry": 0.81, "Vzz_axis": "at 25° to its shortest bond (to Ta)", "isotope": "14N", "quadrupole_coupling_size_MHz": 0.505, "highest_NQR_line_MHz": 0.481}}}, "ground_state": {"method": "r²SCAN", "program": "dft", "energy_above_hull_meV_per_atom": 62, "magnetic_order": "none"}, "notes_on_the_results": {"notes": ["By Löwdin's projections, N1's p orbital along the axis of Vzz holds 1.38 electrons, and the two across it 1.45 each on average; N2's p orbital along the axis of Vzz holds 1.06 electrons, and the two across it 1.45 each on average; N3's p orbital along the axis of Vzz holds 1.06 electrons, and the two across it 1.44 each on average. These counts move charge from anions to cations, so they compare only between sites with like neighbours, and to about 0.03 electron. In our tests such counts followed large changes of a gradient, but not always those of about 10%.", "Where the asymmetry is near 1, Vzz's sign and axis say little."]}, "run_times": {"this_property": ["r²SCAN single point with electric field gradients (10 atoms, 270 k-points): 23 s on 4 vCPUs (AMD EPYC).", "r²SCAN single point (10 atoms, 270 k-points): 32 s on 4 vCPUs (AMD EPYC).", "Together these used 3.7 vCPU-minutes."]}}